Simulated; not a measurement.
{"formula": "ScPtSb", "space_group": "F-43m", "property": "point defect", "of": {"defect": "Pt vacancy"}, "method": {"name": "HSE06 supercell at one k-point, with the atoms held where r²SCAN left them after a search in PBEsol, and corrected for its size", "program": "VASP 6.6.1, with our DFT code for the band gap and the permittivities, and pydefect 0.10.1 for the correction", "known_error": "This sort of defect wasn't checked systematically, but donors' levels deeper than 0.1 eV were 0.3 eV from measured ones on average, and anion vacancies' 0.5 eV."}, "notes": ["This method has missed carriers that trap themselves on low-spin Co in its oxides, so it may miss one on Pt here, and a level near a band edge may in truth be deeper.", "The remaining notes are on the crystal's structure and ground state.", "With spin–orbit coupling a gap in r²SCAN is usually too narrow, so it needn't be nearer the real one than the gap without."], "caution": "Some of these results are doubtful; see the notes after them.", "values": {"host_band_gap_eV": 0.94}, "structure": {"cell": {"a": 6.352}, "sites": [["Sc", "4a", 0, 0, 0], ["Pt", "4c", 0.25, 0.25, 0.25], ["Sb", "4b", 0.5, 0.5, 0.5]], "relaxed_in": "r²SCAN", "starting_structure": "a calculated one from the Materials Project"}, "ground_state": {"method": "r²SCAN", "program": "our DFT code", "energy_above_hull_meV_per_atom": 0, "magnetic_order": "none"}, "notes_on_the_results": {"notes": ["Charges from +2 to −4 were calculated, in a supercell of 48 atoms whose images lie 11.0 Å apart. There, at one mean-value k-point, away from Γ, VASP relaxed 16 defect structures with PBEsol, and then, with r²SCAN, the best at each charge that the defect held. A relaxation stops, often at its first step in the second functional, once it is predicted to gain under 4 meV more in the first or 8 meV in the second, and that gain is counted. One that runs out of steps may have up to 50 meV left. The size correction (after Kumagai and Oba) uses a static permittivity of 18.7.", "VASP then ran HSE06 on three of the defect's structures and on the perfect cell, with the atoms held. Those are the states that were stable in r²SCAN or might become so, and the hybrid hasn't tested any other charge. The valence-band top is the perfect cell's highest level, moved by r²SCAN's step from its k-point to the true top, and the gap of 0.9 eV is HSE06's by our DFT code. These values leave out spin–orbit coupling, which narrows the ground state's gap by 0.16 eV.", "A carrier is widely spread in the hybrid. In so small a cell its exchange with itself and the size correction then make its level too deep, so that isn't settled.", "As the Fermi level rises through the gap, the defect's charge seems to go from 0 to −1. (0/−1) isn't settled, and came out 0.68 eV above the valence-band top and 0.26 eV below the conduction-band bottom. No positive state was found to be stable in the gap.", "Counting from the valence-band top, the study from r²SCAN's energies, in the same gap, has (0/−1) at 0.69 eV.", "At a charge of 0, its 4 nearest Sc (at first 2.75 Å away) move about 0.1 Å inwards, and its 4 nearest Sb (at first 2.75 Å away) move about 0.05 Å inwards. At a charge of −1, with one unpaired electron and 46% of the atoms' spin on four Sc, its 4 nearest Sc (at first 2.75 Å away) move about 0.15 Å inwards, and its 4 nearest Sb (at first 2.75 Å away) move about 0.05 Å inwards.", "At a charge of −1 a carrier has a wide orbital, which in so small a cell gains up to 0.13 eV too much by exchange with itself, so it may be bound that much less.", "The remaining notes are on the crystal's structure and ground state.", "Without spin–orbit coupling, a narrow gap in r²SCAN of a compound of Sb, Te, Hg or Tl can be too wide as well as too narrow."]}, "run_times": {"this_property": ["Our DFT code, r²SCAN single point (3 atoms, 5×5×5 k-mesh): 4 s on 4 vCPUs (Intel Xeon).", "Our DFT code, HSE06 single point (3 atoms, 6×6×6 k-mesh): 6 s on 16 vCPUs (AMD EPYC).", "Our DFT code, r²SCAN single point with band energies (3 atoms, 7×7×7 k-mesh, bands at 4 k-points): 6 s on 4 vCPUs (AMD EPYC).", "Our DFT code, r²SCAN DFPT Γ-point phonons, permittivity and Born charges with their ground state (3 atoms, 7×7×7 k-mesh, further k-points of its own for the field's response): 21 s on 4 vCPUs (Intel Xeon).", "pydefect, finite-size charge corrections, 19 runs: 1 to 3 s each on 4 vCPUs, summing to 36 s.", "Its runs, timed or not, include those on the perfect crystal, and the semilocal search for the defect's structures."]}}